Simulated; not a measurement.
{"formula": "Hf2CS", "space_group": "R3m", "property": "Bader charges", "method": {"name": "r²SCAN, with Bader's analysis of the density", "program": "our DFT code", "known_error": "In our tests on over 100 crystals, our DFT code's and VASP's mean charges of an element differed by 0.01 e in the median, and by about 0.3 e at most, in perchlorates, where our DFT code's match a calculation with all the electrons."}, "notes": ["Sites are numbered by element in the order of the structure's list, and are given only where an element's atoms differ by 0.05 e or more.", "A Bader charge is not an oxidation state: in a salt it's usually smaller, and in an alloy it also counts how the atoms share the space.", "Our own script averages the atoms' charges, and gives any maximum of the density on a bond between two like atoms of a non-metal or metalloid to those atoms.", "Electrons between the atoms, as in an electride, count as an atom's unless the density has a maximum there.", "The values leave out spin–orbit coupling."], "caution": "The crystal's structure or ground state is in some doubt; see the notes after the results.", "values": {"mean_charges_e": {"Hf": 1.81, "C": -2.23, "S": -1.39}, "charges_of_unlike_sites_e": {"Hf1": 1.7, "Hf2": 1.92}, "mean_basin_volumes_Å3": {"Hf": 12.6, "C": 14.0, "S": 20.2}}, "structure": {"cell": {"a": 3.36, "c": 18.224}, "sites": [["Hf", "3a", 0, 0, 0], ["Hf", "3a", 0, 0, 0.1993], ["C", "3a", 0, 0, 0.5949], ["S", "3a", 0, 0, 0.766]], "relaxed_in": "r²SCAN", "starting_structure": "a calculated one from the Alexandria database"}, "ground_state": {"method": "r²SCAN", "program": "our DFT code", "energy_above_hull_meV_per_atom": 18, "magnetic_order": "none"}, "notes_on_the_results": {"notes": ["The remaining notes are on the crystal's structure and ground state.", "The crystal lies 18 meV per atom above another structure of this formula, one from the Materials Project in space group P6_3/mmc."]}, "run_times": {"this_property": ["Our DFT code, r²SCAN single point with Bader charges (4 atoms, 4,000 k-points): 32 s on 4 vCPUs (AMD EPYC)."]}}